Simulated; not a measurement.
{"formula": "K3SnTe3", "space_group": "P2_1/c", "property": "Mössbauer parameters", "of": {"nucleus": "119Sn"}, "method": {"name": "r²SCAN+rVV10", "program": "dft", "known_error": "In our tests its isomer shifts missed 27 measured ones by 0.12 mm/s on average, and its splittings were typically a quarter off, and too large for tin(II)."}, "notes": ["The parameters are for atoms at rest. Velocities are for the γ ray of 23.87 keV. The splitting has the sign of eQVzz, for the excited level's tabulated quadrupole moment Q of −132 mb (Stone, IAEA, INDC(NDS)-0833, 2021).", "The isomer shift is against CaSnO₃ or SnO₂, from the density at the nucleus by a straight line that is fitted to the measured shifts of 27 sites. How well it ranks similar crystals hasn't been tested.", "Spin–orbit coupling is left out, which can move the gradients at and beside Sn and Te. In our tests it moved some heavy elements' by next to nothing, and Bi's in Bi₂Se₃ by over half.", "The remaining notes are on the crystal's structure and ground state.", "The gap in r²SCAN+rVV10 is typically 20 to 30% too narrow, by our tests."], "values": {"sites": {"Sn": {"isomer_shift_mm_per_s": 1.86, "quadrupole_splitting_mm_per_s": 0.41, "Vzz_1e21_V_per_m2": -4.93, "asymmetry": 0.18, "Vzz_axis": "towards a neighbouring Sn"}}}, "structure": {"cell": {"a": 9.536, "b": 13.579, "c": 9.538, "beta": 116.34}, "sites": [["K", "4e", 0.003, 0.1553, 0.4883], ["K", "4e", 0.2254, 0.0658, 0.2032], ["K", "4e", 0.4407, 0.7179, 0.7979], ["Sn", "4e", 0.3464, 0.0083, 0.876], ["Te", "4e", 0.1685, 0.6341, 0.4262], ["Te", "4e", 0.2415, 0.1957, 0.8798], ["Te", "4e", 0.3553, 0.5266, 0.0964]], "relaxed_in": "r²SCAN+rVV10", "starting_structure": "a measured one from the Crystallography Open Database"}, "ground_state": {"method": "r²SCAN+rVV10", "program": "dft", "energy_above_hull_meV_per_atom": 0, "magnetic_order": "none"}, "notes_on_the_results": {"notes": ["By Löwdin's projections, Sn's valence shell holds 1.36 s and 2.40 p electrons, of which the p orbital along the axis of Vzz holds 0.86 electrons, and the two across it 0.77 each on average. These counts move charge from anions to cations, so they compare only between sites with like neighbours, and to about 0.03 electron. In our tests an imbalance of under 0.2 electron followed the gradient poorly. In a few test crystals an s electron was worth about +3.6 mm/s of shift, and a p electron −0.4."]}, "run_times": {"this_property": ["r²SCAN+rVV10 single point with electric field gradients (28 atoms, 48 k-points): 32 s on 16 vCPUs (AMD EPYC).", "r²SCAN+rVV10 single point (28 atoms, 48 k-points): 60 s on 16 vCPUs (AMD EPYC).", "Together these used 25 vCPU-minutes."]}}